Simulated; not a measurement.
{"material": "amorphous SiO₂/largely crystalline HfO₂ with an oxide layer of 50% P and 50% Yb, at 3.6×10¹⁴ cations/cm²", "family": "thinner and thicker dipole layers between amorphous silica and largely crystalline hafnia", "design": {"dopant": "P", "codopant": "Yb", "share": 50, "cations": 4}, "added_cations_1e14_per_cm2": {"P": 1.81, "Yb": 1.81}, "method": "Learned potentials made this structure. NEP89 quenched the two films, and PET-MAD relaxed them, and then, with every mass set to 25 u, melted the middle of the stack at 5000 K, held it at 3200 K for 4.5 ps, cooled it to 1400 K in 9 ps and then to 100 K, and relaxed it. r²SCAN in VASP at 420 eV (PAW, Γ point, dipole correction) then relaxed it for up to 12 steps, towards 0.12 eV/Å. Atoms tagged 0 stayed where the potentials put them, and those tagged 2 moved as one body. A threshold shift is the vacuum step of a blank, which is the same stack with a layer of HfO₂, less this stack's. The learned potential is poor for open 4f shells, so it melted Lu in place of Yb, and only the DFT relaxation tells the two apart. There Yb is trivalent, with its 4f electrons held in the core, so their levels are left out of the gap. In trials with P alone, at eight cations a cell, no chain of bonds joined the silica to the hafnia in 3 of 16 cells. The shift of such a cell is that of two separate faces with the oxide between them, and not of a bonded gate stack. Our DFT code has no PAW file of Eu, Gd or Yb with 4f in the core, so VASP calculated these cells. The undoped ones are our DFT code's. The blank's layer has as many cations as this one. What HSE06 adds to the blank is taken from a blank with eight. No cell was tested for whether bonds still join the silica to the hafnia.", "check_against_measurements": "At this dose the method failed its check. With La, Al and Y, mean shifts from the blank were 0.165 V off, where predicting no shift gives 0.166, though the three came out in the measured order. From the stack with no layer, which wasn't the check's zero, they were 0.05 V off. The measured values were interpolated or scaled from other doses, and the other elements and quantities are unchecked at this one. No measured shift was compared for P. No measured shift was compared for Yb.", "limits": "There is no silicon channel, gate metal or fixed charge, and the layer was put at the interface by hand. The potentials have no explicit long-range electrostatics. PET-MAD's energies favour large dipoles more than r²SCAN's do, so it probably exaggerates differences between layers. The slab's free faces can set its gap. The melt's height is fixed by an assumed volume for each oxide, which the added thickness mostly repeats.", "note": "This is one small glass. Its step scatters from glass to glass by 0.6 to 1.2 V, depending on the layer, so only the mean of many is a prediction. A state's shares are of its weight inside VASP's PAW spheres, and another division would give other shares.", "zero_of_the_shifts": "The blank only adds HfO₂ to HfO₂, which should shift nothing, yet its vacuum step lies 0.21 ± 0.05 V from that of the stack with no layer, for an unknown cause. So the zero of these shifts is unsure by about that much, and those from the blank were mostly more negative than the measured ones. This layer's mean shift is negative from the blank and positive from the stack with no layer, so the calculation doesn't show which way it moves a threshold.", "threshold_shift_of_all_cells_V": {"mean": -0.205, "standard_error": 0.078, "cells": 126, "mean_from_the_stack_with_no_layer": 0.014}, "r2SCAN": {"vacuum_step_hafnia_less_silica_eV": -2.62, "slab_gap_eV": 3.667, "highest_filled_state_shares": {"O": 0.97, "Si": 0.0, "Hf": 0.0, "P": 0.0, "Yb": 0.02}, "lowest_empty_state_shares": {"O": 0.15, "Si": 0.0, "Hf": 0.85, "P": 0.0, "Yb": 0.0}, "threshold_shift_V": 0.145, "largest_force_left_eV_per_angstrom": 0.118, "dopants": {"P": {"effective_coordination_number": 3.93, "oxygen_bond_angstrom": 1.534, "share_of_its_oxygens_on_Si": 0.25, "share_of_its_oxygens_on_Hf": 0.62}, "Yb": {"effective_coordination_number": 4.66, "oxygen_bond_angstrom": 2.146, "share_of_its_oxygens_on_Si": 0.62, "share_of_its_oxygens_on_Hf": 0.25}}, "Si_O_Si_bridges": 43, "oxygens_on_one_Si": 10, "O_O_bonds": 0}, "structure_from_the_learned_potentials": {"cell_angstrom": [10.5, 10.5, 28.0], "elements": "O O O O O O Si Si Si O O O Si O Si Si Si Si O O O O O Si O O O Si O O Si O O O Si O O O Si O O Si O O O O O Si Si O Si O O O O O Si O O Si O Si O Si Si Si O O Si O O O O Hf Hf O Hf Hf O O Hf O O O Hf O O O O O O O Hf O Hf O O O O O Hf Hf O O O Hf Hf Hf O Hf O Hf O O O Hf O Hf O O O O O Hf O O O O O Hf O O Hf O Hf O O O Hf O O Hf Hf O O O O O O O P Yb Yb O P O", "tags": "110011000000110100011000011101011011011011000001000010111000010101010111122221121222212121222121212221222112111121121212212111122212111111112212111111111111", "positions_angstrom": [[2.217, 1.714, 15.674], [4.44, 8.031, 10.426], [2.245, 6.961, 5.9], [9.739, 0.756, 5.114], [0.553, 1.142, 10.952], [7.182, 10.214, 9.833], [4.377, 3.445, 6.682], [8.325, 4.834, 6.462], [2.793, 5.748, 6.829], [3.972, 4.904, 6.049], [1.731, 2.239, 8.752], [9.006, 8.667, 5.441], [4.65, 9.314, 11.406], [3.481, 9.226, 12.553], [6.05, 4.673, 8.69], [7.37, 0.075, 11.394], [5.438, 9.182, 6.518], [8.047, 7.608, 6.238], [8.058, 1.578, 6.884], [2.279, 3.064, 11.314], [3.352, 5.729, 10.656], [2.16, 9.079, 7.651], [0.265, 2.458, 6.69], [9.608, 6.411, 8.473], [4.755, 3.789, 8.242], [6.675, 3.817, 9.953], [2.006, 7.017, 13.275], [10.491, 10.151, 11.146], [3.973, 8.956, 5.843], [8.455, 4.072, 11.777], [6.451, 1.424, 6.762], [7.132, 1.697, 11.629], [4.389, 2.894, 14.503], [10.213, 9.863, 7.321], [9.772, 4.701, 11.044], [10.476, 3.567, 10.138], [1.187, 9.284, 5.243], [5.645, 6.117, 9.244], [5.761, 3.737, 14.244], [9.506, 5.06, 7.575], [9.429, 5.957, 10.032], [2.986, 3.098, 15.358], [5.422, 9.258, 8.161], [1.712, 4.614, 7.3], [3.032, 2.526, 6.568], [6.487, 8.022, 6.112], [5.645, 2.652, 6.05], [4.134, 6.626, 9.608], [9.346, 2.083, 6.024], [3.34, 6.514, 8.141], [2.411, 8.58, 6.115], [6.914, 4.845, 7.309], [6.156, 9.644, 12.097], [8.411, 7.38, 7.847], [0.271, 9.413, 9.742], [8.934, 10.203, 11.695], [1.206, 2.487, 10.297], [0.404, 7.352, 8.244], [8.251, 6.157, 5.525], [1.647, 2.975, 7.323], [6.047, 0.08, 5.958], [2.034, 8.618, 13.063], [5.942, 1.275, 8.295], [7.037, 3.333, 11.464], [10.173, 9.781, 5.7], [5.727, 10.462, 9.167], [8.738, 3.546, 5.54], [4.583, 0.063, 10.327], [0.667, 8.96, 8.265], [5.969, 3.881, 12.624], [0.838, 9.241, 12.175], [7.159, 2.906, 14.673], [5.717, 5.006, 15.236], [2.117, 4.442, 21.354], [9.114, 4.436, 21.36], [0.365, 0.3, 21.062], [0.371, 7.025, 22.455], [7.472, 7.931, 18.682], [5.641, 6.948, 18.784], [7.368, 5.551, 21.075], [8.895, 0.299, 17.237], [7.368, 0.302, 21.069], [5.62, 5.882, 22.886], [0.35, 3.022, 20.871], [3.867, 1.772, 22.455], [9.372, 6.907, 18.758], [2.115, 0.632, 22.872], [3.416, 3.8, 16.859], [5.614, 3.07, 22.84], [2.125, 9.427, 19.176], [2.126, 8.325, 22.818], [3.884, 8.274, 20.867], [0.362, 1.774, 22.454], [0.485, 6.12, 16.642], [3.875, 7.027, 22.455], [0.393, 3.858, 17.518], [9.121, 8.323, 22.832], [2.123, 4.284, 14.588], [2.121, 5.886, 22.878], [2.109, 3.072, 22.821], [5.621, 9.687, 21.351], [0.454, 8.236, 18.768], [9.117, 0.627, 22.88], [3.87, 0.302, 21.06], [5.625, 8.324, 22.83], [7.322, 2.724, 18.792], [5.622, 0.097, 17.768], [5.62, 4.436, 21.363], [3.928, 9.357, 17.245], [3.928, 2.752, 18.734], [2.325, 4.177, 19.256], [5.637, 5.515, 17.219], [5.612, 0.627, 22.878], [0.374, 0.754, 17.616], [1.988, 6.874, 18.882], [7.364, 1.773, 22.462], [8.992, 1.622, 18.926], [9.116, 9.686, 21.353], [5.614, 9.353, 19.296], [9.124, 5.88, 22.884], [3.875, 3.023, 20.874], [1.606, 9.335, 14.559], [3.872, 5.549, 21.07], [2.341, 0.337, 17.2], [7.713, 3.798, 16.973], [5.609, 4.165, 18.783], [7.483, 6.38, 17.218], [9.108, 3.07, 22.838], [7.363, 3.02, 20.877], [2.119, 9.691, 21.347], [9.188, 9.422, 19.04], [0.367, 5.548, 21.069], [3.828, 7.961, 18.705], [4.159, 1.359, 17.237], [0.373, 2.422, 18.837], [8.915, 4.227, 19.226], [5.623, 1.611, 19.249], [7.122, 1.336, 17.234], [2.066, 5.284, 17.578], [7.295, 9.324, 17.251], [0.365, 8.273, 20.869], [7.373, 7.027, 22.462], [9.276, 5.297, 17.509], [7.374, 8.272, 20.872], [10.191, 7.7, 14.753], [9.171, 2.023, 15.863], [0.934, 8.834, 16.803], [0.265, 5.16, 12.26], [3.803, 6.402, 17.197], [2.264, 1.606, 18.86], [8.341, 3.239, 15.616], [2.457, 4.879, 12.228], [0.408, 5.736, 14.397], [9.162, 4.492, 15.226], [0.301, 8.936, 15.356], [9.717, 9.989, 15.491]]}, "structure_after_r2SCAN": {"cell_angstrom": [10.5, 10.5, 28.0], "elements": "O O O O O O Si Si Si O O O Si O Si Si Si Si O O O O O Si O O O Si O O Si O O O Si O O O Si O O Si O O O O O Si Si O Si O O O O O Si O O Si O Si O Si Si Si O O Si O O O O Hf Hf O Hf Hf O O Hf O O O Hf O O O O O O O Hf O Hf O O O O O Hf Hf O O O Hf Hf Hf O Hf O Hf O O O Hf O Hf O O O O O Hf O O O O O Hf O O Hf O Hf O O O Hf O O Hf Hf O O O O O O O P Yb Yb O P O", "tags": "110011000000110100011000011101011011011011000001000010111000010101010111122221121222212121222121212221222112111121121212212111122212111111112212111111111111", "positions_angstrom": [[2.443, 1.834, 15.481], [4.508, 8.045, 10.42], [2.245, 6.961, 5.9], [9.739, 0.756, 5.114], [0.56, 1.178, 10.966], [7.243, 10.211, 9.807], [4.377, 3.445, 6.682], [8.325, 4.834, 6.462], [2.793, 5.748, 6.829], [3.972, 4.904, 6.049], [1.731, 2.239, 8.752], [9.006, 8.667, 5.441], [4.772, 9.328, 11.385], [3.634, 9.276, 12.546], [6.05, 4.673, 8.69], [7.464, 0.083, 11.364], [5.438, 9.182, 6.518], [8.047, 7.608, 6.238], [8.058, 1.578, 6.884], [2.358, 3.035, 11.291], [3.376, 5.771, 10.629], [2.16, 9.079, 7.651], [0.265, 2.458, 6.69], [9.608, 6.411, 8.473], [4.755, 3.789, 8.242], [6.79, 3.802, 9.865], [2.148, 7.084, 13.227], [10.551, 10.17, 11.132], [3.973, 8.956, 5.843], [8.565, 4.074, 11.743], [6.451, 1.424, 6.762], [7.243, 1.714, 11.582], [4.56, 3.064, 14.304], [10.213, 9.863, 7.321], [9.871, 4.735, 11.028], [10.565, 3.609, 10.116], [1.187, 9.284, 5.243], [5.664, 6.113, 9.257], [5.935, 3.904, 14.056], [9.506, 5.06, 7.575], [9.473, 5.983, 10.042], [3.189, 3.227, 15.202], [5.422, 9.258, 8.161], [1.712, 4.614, 7.3], [3.032, 2.526, 6.568], [6.487, 8.022, 6.112], [5.645, 2.652, 6.05], [4.164, 6.661, 9.578], [9.346, 2.083, 6.024], [3.34, 6.514, 8.141], [2.411, 8.58, 6.115], [6.914, 4.845, 7.309], [6.265, 9.656, 12.085], [8.411, 7.38, 7.847], [0.295, 9.441, 9.729], [9.007, 10.174, 11.698], [1.247, 2.488, 10.289], [0.404, 7.352, 8.244], [8.251, 6.157, 5.525], [1.647, 2.975, 7.323], [6.047, 0.08, 5.958], [2.188, 8.678, 12.976], [5.942, 1.275, 8.295], [7.163, 3.344, 11.365], [10.173, 9.781, 5.7], [5.778, 10.458, 9.152], [8.738, 3.546, 5.54], [4.666, 0.084, 10.334], [0.667, 8.96, 8.265], [6.072, 3.984, 12.443], [0.971, 9.265, 12.106], [7.362, 3.109, 14.466], [5.91, 5.18, 15.035], [2.417, 4.581, 21.064], [9.414, 4.575, 21.07], [0.666, 0.44, 20.772], [0.671, 7.164, 22.165], [7.757, 8.104, 18.42], [5.934, 7.107, 18.527], [7.668, 5.69, 20.785], [9.166, 0.477, 16.988], [7.668, 0.441, 20.779], [5.92, 6.021, 22.596], [0.65, 3.161, 20.581], [4.167, 1.912, 22.165], [9.616, 7.04, 18.576], [2.416, 0.772, 22.582], [3.678, 3.912, 16.672], [5.914, 3.209, 22.549], [2.39, 9.551, 18.902], [2.426, 8.464, 22.528], [4.184, 8.414, 20.576], [0.662, 1.913, 22.164], [0.73, 6.332, 16.505], [4.175, 7.167, 22.164], [0.669, 4.034, 17.282], [9.421, 8.462, 22.542], [2.296, 4.447, 14.534], [2.421, 6.025, 22.588], [2.409, 3.211, 22.531], [5.921, 9.826, 21.06], [0.719, 8.308, 18.512], [9.417, 0.766, 22.59], [4.17, 0.441, 20.77], [5.925, 8.463, 22.54], [7.582, 2.849, 18.535], [5.894, 0.231, 17.492], [5.92, 4.576, 21.073], [4.194, 9.481, 16.998], [4.202, 2.871, 18.484], [2.614, 4.317, 18.993], [5.947, 5.673, 17.014], [5.912, 0.766, 22.588], [0.64, 0.945, 17.34], [2.282, 7.002, 18.641], [7.665, 1.913, 22.172], [9.265, 1.782, 18.66], [9.416, 9.826, 21.063], [5.917, 9.498, 19.019], [9.424, 6.019, 22.594], [4.175, 3.162, 20.584], [1.804, 9.462, 14.434], [4.172, 5.688, 20.78], [2.596, 0.462, 16.98], [7.891, 3.987, 16.76], [5.885, 4.306, 18.56], [7.774, 6.56, 16.982], [9.408, 3.21, 22.548], [7.663, 3.159, 20.587], [2.419, 9.83, 21.056], [9.483, 9.566, 18.782], [0.667, 5.687, 20.779], [4.104, 8.088, 18.436], [4.417, 1.478, 17.0], [0.652, 2.571, 18.561], [9.192, 4.359, 18.967], [5.901, 1.735, 18.98], [7.383, 1.489, 16.984], [2.344, 5.43, 17.331], [7.593, 9.491, 16.999], [0.665, 8.412, 20.579], [7.673, 7.166, 22.171], [9.528, 5.46, 17.305], [7.674, 8.411, 20.582], [10.339, 7.878, 14.613], [9.388, 2.244, 15.65], [1.071, 9.02, 16.62], [0.396, 5.182, 12.226], [4.095, 6.519, 16.991], [2.535, 1.744, 18.616], [8.538, 3.44, 15.405], [2.595, 4.829, 12.178], [0.59, 5.925, 14.265], [9.35, 4.704, 15.049], [0.469, 9.116, 15.172], [9.933, 10.211, 15.23]]}, "run_times": ["melt and quench of 2 cells with the learned potential PET-MAD, 64 runs (156 atoms): 1,892 to 5,159 s each on 4 vCPUs (AMD EPYC, Intel Xeon).", "r²SCAN relaxation in VASP, 128 runs (156 atoms): 728 to 9,802 s each on 16 vCPUs (AMD EPYC, Intel Xeon).", "HSE06 single point in VASP, 4 runs (156 atoms): 1,035 to 1,265 s each on 16 vCPUs (AMD EPYC, Intel Xeon)."]}